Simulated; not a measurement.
{"formula": "K6O(PO4)Cl", "space_group": "F-43m", "property": "Bader charges", "method": {"name": "r²SCAN, with Bader's analysis of the density", "program": "our DFT code", "known_error": "In our tests on over 100 crystals, our DFT code's and VASP's mean charges of an element differed by 0.01 e in the median, and by about 0.3 e at most, in perchlorates, where our DFT code's match a calculation with all the electrons."}, "notes": ["Sites are numbered by element in the order of the structure's list, and are given only where an element's atoms differ by 0.05 e or more.", "A Bader charge is not an oxidation state: in a salt it's usually smaller, and in an alloy it also counts how the atoms share the space.", "Our own script averages the atoms' charges, and gives any maximum of the density on a bond between two like atoms of a non-metal or metalloid to those atoms.", "The remaining notes are on the crystal's structure and ground state.", "The gap in r²SCAN is typically 20 to 30% too narrow, by our tests."], "structure": {"cell": {"a": 10.489}, "sites": [["K", "24f", 0.2395, 0, 0], ["P", "4c", 0.25, 0.25, 0.25], ["O", "4a", 0, 0, 0], ["O", "16e", 0.3356, 0.3356, 0.3356], ["Cl", "4d", 0.75, 0.75, 0.75]], "relaxed_in": "r²SCAN", "starting_structure": "a calculated one, made by putting other elements into a structure from the Materials Project or the Crystallography Open Database and relaxing it with the learned potential PET-OMat"}, "values": {"mean_charges_e": {"K": 0.83, "P": 3.84, "O": -1.58, "Cl": -0.88}, "charges_of_unlike_sites_e": {"O1": -1.48, "O2": -1.61}, "mean_basin_volumes_Å3": {"K": 22.6, "P": 3.0, "O": 19.5, "Cl": 47.8}}, "ground_state": {"method": "r²SCAN", "program": "our DFT code", "energy_above_hull_meV_per_atom": 66, "magnetic_order": "none"}, "run_times": {"this_property": ["Our DFT code, r²SCAN single point with Bader charges (13 atoms, 5×5×5 k-mesh): 19 s on 4 vCPUs (Intel Xeon)."]}}